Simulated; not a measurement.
{"formula": "FeSO3·3H2O", "space_group": "P2_1/c", "property": "altermagnetism and spin splitting", "method": {"name": "r²SCAN+U+rVV10 (U = 2.5 eV on Fe)", "program": "dft", "known_error": "Its classing of a given order agreed with a second analysis for all 137 antiferromagnets in our tests, and r²SCAN overstated the largest splitting by 40% in the one metal that we set against photoemission (Yang et al., arXiv:2405.12575)."}, "notes": ["These values belong to the calculated collinear order, which may well not be the real one, and another order would have others.", "The remaining notes are on the crystal's structure and ground state.", "In our tests on oxides, the gap in r²SCAN with a U missed measured ones by 0.5 eV on average, and was about as often too wide as too narrow.", "r²SCAN+U+rVV10 can choose the wrong magnetic order, or give one to a crystal that really has none."], "caution": "Some of these results are doubtful; see the notes after them.", "values": {"is_altermagnet": true, "largest_spin_moment_within_a_sphere_μB": 3.46, "wave_type": "d", "mean_splitting_in_the_top_1_eV_of_filled_states_eV": 0.008, "mean_splitting_in_the_bottom_1_eV_of_empty_states_eV": 0.005, "largest_splitting_in_those_filled_states_eV": 0.064, "is_clearly_below_other_sorts_of_order": false, "best_other_order_less_best_altermagnet_meV_per_magnetic_atom": 0.0}, "structure": {"cell": {"a": 7.226, "b": 7.898, "c": 9.066, "beta": 104.44}, "sites": [["Fe", "4e", 0.1603, 0.1439, 0.4799], ["H", "4e", 0.1463, 0.0664, 0.1197], ["H", "4e", 0.2423, -0.001, 0.9905], ["H", "4e", 0.3233, 0.5128, 0.2585], ["H", "4e", 0.3874, 0.1773, 0.7573], ["H", "4e", 0.4864, 0.0724, 0.3669], ["H", "4e", 0.4756, 0.7275, 0.0184], ["S", "4e", 0.1539, 0.7083, 0.8104], ["O", "4e", 0.0184, 0.1798, 0.2568], ["O", "4e", 0.1032, 0.6222, 0.9492], ["O", "4e", 0.2118, 0.1003, 0.0429], ["O", "4e", 0.312, 0.6654, 0.3849], ["O", "4e", 0.3528, 0.077, 0.691], ["O", "4e", 0.4254, 0.1707, 0.4008]], "relaxed_in": "r²SCAN+U+rVV10 (U = 2.5 eV on Fe)", "starting_structure": "a calculated one from the Materials Project"}, "ground_state": {"method": "r²SCAN+U+rVV10", "program": "dft", "energy_above_hull_meV_per_atom": 32, "magnetic_order": "antiferromagnetic"}, "notes_on_the_results": {"notes": ["In the calculated order, spins are parallel out to 3.33 Å, and opposed in all of the Fe–Fe pairs at 4.83 Å and in none at 5.34 Å. The real crystal's pattern can be another.", "It is an altermagnet, of d-wave type. No translation or inversion takes one spin's atoms to the other's, but a twofold screw rotation does. So the two spins' bands are split, with a sign that changes across two surfaces through Γ. Of the orders that were searched, the best that isn't an altermagnet lies within 0.5 meV per Fe of it, which is too close to rank. That compares the best order of each sort on the structure and k-points of the search's rougher runs, and so leaves out what each gains by relaxing. An order that alternates from cell to cell is no altermagnet. For each of the 7 distinct ways to double the cell, the one that is most like this order was also run, with no atom moved from this order's own relaxed structure. The lowest of those, which alternates across the (100) planes, lies within 0.5 meV per Fe of it, which is too close to rank. The energy that is given for the best other order counts the lowest of the doubled cells too.", "The splittings leave out spin–orbit coupling, and are between each band and the same band of the other spin at its k-point. A mean splitting is over a mesh of 251 k-points that is skewed to keep off the planes where symmetry allows no splitting. The largest splitting found in the top 1 eV of the filled states is 0.064 eV, between −0.96 and −0.89 eV from the valence top, at a point near k = (0.28, 0.3, −0.32). Bands are paired in order of energy, which understates a splitting where they cross. Here k is in the reciprocal axes of the conventional cell."]}, "run_times": {"this_property": ["r²SCAN+U+rVV10 single point with band energies (56 atoms, 80 k-points, bands at 125 k-points, spin-polarised): 2.6 min on 16 vCPUs (AMD EPYC).", "r²SCAN+U+rVV10 single point, 8 runs (spin-polarised): from 33 s (56 atoms, 48 k-points) to 72 s (112 atoms, 24 k-points) on 16 vCPUs (AMD EPYC), summing to 7.4 min.", "Together these used 2.7 vCPU-hours."]}}